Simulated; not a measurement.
{"formula": "ScMgAg4", "space_group": "Cmmm", "property": "electric field gradients and quadrupole couplings", "method": {"name": "r²SCAN", "program": "dft", "known_error": "In our tests on 74 crystals, 83 quadrupole couplings of various elements lay typically 10% from the measured ones, and within 25% four times in five, though small ones can be far off."}, "notes": ["The gradients are for atoms at rest. Vzz is the tensor's principal value of largest size. A coupling is the size of eQVzz/h, for the isotope's tabulated quadrupole moment Q (Stone, IAEA, INDC(NDS)-0833, 2021). A site's number counts its element's sites in the structure's order."], "caution": "Some of these results are doubtful; see the notes after them.", "structure": {"cell": {"a": 4.918, "b": 9.015, "c": 4.915}, "sites": [["Sc", "2a", 0, 0, 0], ["Mg", "2c", 0.5, 0, 0.5], ["Ag", "4i", 0, 0.3349, 0], ["Ag", "4j", 0, 0.1681, 0.5]], "relaxed_in": "r²SCAN", "starting_structure": "a calculated one from the Alexandria database"}, "values": {"sites": {"Sc": {"Vzz_1e21_V_per_m2": -0.66, "asymmetry": 0.74, "Vzz_axis": "along a", "isotope": "45Sc", "quadrupole_coupling_size_MHz": 3.52, "highest_NQR_line_MHz": 0.709}, "Mg": {"Vzz_1e21_V_per_m2": 0.62, "asymmetry": 0.32, "isotope": "25Mg", "quadrupole_coupling_size_MHz": 2.99, "highest_NQR_line_MHz": 0.881}, "Ag1": {"Vzz_1e21_V_per_m2": 4.43, "asymmetry": 0.99}, "Ag2": {"Vzz_1e21_V_per_m2": 3.23, "asymmetry": 0.74}}}, "ground_state": {"method": "r²SCAN", "program": "dft", "energy_above_hull_meV_per_atom": 26, "magnetic_order": "none"}, "notes_on_the_results": {"notes": ["At Mg, Ag1 and Ag2, a coarser mesh of k-points may change the gradient by up to a quarter, or by 0.04 × 10²¹ V/m² where it is small.", "Where the asymmetry is near 1, Vzz's sign and axis say little."]}, "run_times": {"this_property": ["r²SCAN single point with electric field gradients (6 atoms, 3,456 k-points): 17 s on 16 vCPUs (AMD EPYC).", "r²SCAN single point with electric field gradients (6 atoms, 1,800 k-points): 33 s on 4 vCPUs (AMD EPYC).", "Together these used 6.7 vCPU-minutes."]}}